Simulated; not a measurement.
{"formula": "Rb2Pt(CO3)2", "space_group": "C2/m", "property": "orbital make-up of the electronic states", "method": {"name": "r²SCAN, with Löwdin's projections of the states", "program": "our DFT code", "known_error": "In our tests on 61 crystals, our DFT code and VASP agreed within 0.05 eV on a centre and 1 point on a share nine times in ten, but another choice of orbitals often changes a share by 10 to 60% of itself, and typically moves a centre by 0.1 eV, or by 0.3 for an early metal's d and 0.7 for a metal's p."}, "notes": ["Our DFT code projects the states on free atoms' orbitals, made orthogonal by Löwdin's method, and our own script averages over energy, so counts and shares are approximate.", "A shell's centre is the mean energy of the middle 80% of its filled states, over all its element's atoms, and its marks are the means around their 10% and 90% points. Its count includes its share of the bonds, so a formally empty shell has one too.", "What a shell has below the lowest energy that is counted, as in the 2s bands of N, O and F, is left out, so its count can be short.", "Energies are from the valence-band top, and states are counted down to −12 eV, or −17 for Rb 4p. A shell may have gaps between its marks, so its centre is a mean and needn't be a level. Weight in a distant band can pull a mark far out, and the centre too.", "The shares of the highest filled and the lowest empty state are means over any states that are degenerate with them. Those within 0.3 eV can differ, since a flatter band nearby can outweigh that state.", "The rest of the states lies in shells that aren't named, such as most elements' outer s, or in no orbital, as between the atoms. Most metals' empty p shells aren't projected on, so their neighbours' counts and shares take in part of that weight.", "These states are calculated without spin–orbit coupling, which would split Pt 5d and Rb 4p.", "The remaining notes are on the crystal's structure and ground state.", "In our tests on compounds of Rh, Ir, Pd, Pt or Au with oxygen or a halogen, the gap in r²SCAN was typically 30 to 50% narrower than HSE06's, which may itself be too wide."], "structure": {"cell": {"a": 12.024, "b": 5.055, "c": 6.348, "beta": 116.38}, "sites": [["Rb", "4i", 0.1934, 0, 0.7079], ["Pt", "2a", 0, 0, 0], ["C", "4i", 0.4984, 0, 0.7766], ["O", "4i", 0.3899, 0, 0.1761], ["O", "8j", 0.0677, 0.2823, 0.2541]], "relaxed_in": "r²SCAN", "starting_structure": "a calculated one from the Alexandria database"}, "values": {"filled_shells": {"Rb 4p": {"electrons_per_atom": 6.0, "centre_eV": -9.9, "lower_mark_eV": -10.2, "upper_mark_eV": -9.3}, "Pt 5d": {"electrons_per_atom": 8.4, "centre_eV": -1.8, "lower_mark_eV": -6.0, "upper_mark_eV": -0.4}, "C 2p": {"electrons_per_atom": 1.4, "centre_eV": -7.24, "lower_mark_eV": -8.6, "upper_mark_eV": -5.3}, "O 2p": {"electrons_per_atom": 4.8, "centre_eV": -4.54, "lower_mark_eV": -8.7, "upper_mark_eV": -1.4}}, "shares_within_0.3_eV_of_the_valence_band_top_percent": {"Pt 5d": 53, "O 2p": 45, "the rest": 2}, "shares_within_0.3_eV_of_the_conduction_band_bottom_percent": {"Pt 5d": 55, "O 2p": 23, "C 2p": 11, "the rest": 11}, "shares_of_the_highest_filled_state_percent": {"Pt 5d": 52, "O 2p": 46, "the rest": 2}, "shares_of_the_lowest_empty_state_percent": {"Pt 5d": 57, "O 2p": 20, "C 2p": 12, "the rest": 11}}, "ground_state": {"method": "r²SCAN", "program": "our DFT code", "energy_above_hull_meV_per_atom": 21, "magnetic_order": "none"}, "notes_on_the_results": {"notes": ["The highest energy at which Rb 4p holds most of the states is −9.58 eV, with no empty range between that and the next filled states."]}, "run_times": {"this_property": ["Our DFT code, r²SCAN single point with density of states (11 atoms, 180 k-points, 1,440-point k-mesh for the density of states): 29 s on 16 vCPUs (Intel Xeon)."]}}